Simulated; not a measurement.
{"formula": "HfAl7", "space_group": "Fm-3m", "property": "electric field gradients and quadrupole couplings", "method": {"name": "r²SCAN", "program": "dft", "known_error": "In our tests on 74 crystals, 83 quadrupole couplings of various elements lay typically 10% from the measured ones, and within 25% four times in five, though small ones can be far off."}, "notes": ["The gradients are for atoms at rest. Vzz is the tensor's principal value of largest size. A coupling is the size of eQVzz/h, for the isotope's tabulated quadrupole moment Q (Stone, IAEA, INDC(NDS)-0833, 2021). A site's number counts its element's sites in the structure's order.", "Spin–orbit coupling is left out, which can move the gradients at and beside Hf. In our tests it moved some heavy elements' by next to nothing, and Bi's in Bi₂Se₃ by over half."], "structure": {"cell": {"a": 8.099}, "sites": [["Hf", "4a", 0, 0, 0], ["Al", "4b", 0.5, 0.5, 0.5], ["Al", "24d", 0, 0.25, 0.25]], "relaxed_in": "r²SCAN", "starting_structure": "a calculated one from the Alexandria database"}, "values": {"sites": {"Hf": {"Vzz_1e21_V_per_m2": 0.0}, "Al1": {"Vzz_1e21_V_per_m2": 0.0}, "Al2": {"Vzz_1e21_V_per_m2": -1.9, "asymmetry": 0.09, "Vzz_axis": "along ⟨110⟩ (towards a neighbouring Hf)", "isotope": "27Al", "quadrupole_coupling_size_MHz": 6.75, "highest_NQR_line_MHz": 2.02}}}, "ground_state": {"method": "r²SCAN", "program": "dft", "energy_above_hull_meV_per_atom": 72, "magnetic_order": "none"}, "notes_on_the_results": {"notes": ["By Löwdin's projections, Al2's p orbital along the axis of Vzz holds 0.78 electrons, and the two across it 0.67 each on average. These counts move charge from anions to cations, so they compare only between sites with like neighbours, and to about 0.03 electron. In our tests an imbalance of under 0.2 electron followed the gradient poorly."]}, "run_times": {"this_property": ["r²SCAN single point with electric field gradients, 2 runs (8 atoms): 8 s (11×11×11 k-mesh) and 11 s (14×14×14 k-mesh) on 4 vCPUs (AMD EPYC).", "r²SCAN single point (8 atoms, 9×9×9 k-mesh): 5 s on 4 vCPUs (AMD EPYC).", "Together these used 96 vCPU-seconds."]}}